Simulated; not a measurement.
{"formula": "Rb2Al2Si3O10", "space_group": "Fdd2", "property": "electric field gradients and quadrupole couplings", "method": {"name": "r²SCAN", "program": "dft", "known_error": "In our tests on 74 crystals, 83 quadrupole couplings of various elements lay typically 10% from the measured ones, and within 25% four times in five, though small ones can be far off."}, "notes": ["The gradients are for atoms at rest. Vzz is the tensor's principal value of largest size. A coupling is the size of eQVzz/h, for the isotope's tabulated quadrupole moment Q (Stone, IAEA, INDC(NDS)-0833, 2021). A site's number counts its element's sites in the structure's order.", "The remaining notes are on the crystal's structure and ground state.", "The gap in r²SCAN is typically 20 to 30% too narrow, by our tests."], "caution": "Some of these results are doubtful; see the notes after them.", "structure": {"cell": {"a": 17.266, "b": 18.605, "c": 6.522}, "sites": [["Rb", "16b", 0.0464, 0.187, 0], ["Al", "16b", 0.04, 0.0933, 0.4887], ["Si", "8a", 0, 0, 0.8714], ["Si", "16b", 0.1022, 0.4668, 0.7471], ["O", "16b", 0.0452, 0.0595, 0.7384], ["O", "16b", 0.0548, 0.4175, 0.9058], ["O", "16b", 0.0599, 0.1861, 0.4813], ["O", "16b", 0.0633, 0.459, 0.5171], ["O", "16b", 0.1033, 0.0501, 0.317]], "relaxed_in": "r²SCAN", "starting_structure": "a calculated one from the Materials Project"}, "values": {"sites": {"Rb": {"Vzz_1e21_V_per_m2": 3.02, "asymmetry": 0.65, "isotope": "87Rb", "quadrupole_coupling_size_MHz": 9.73, "highest_NQR_line_MHz": 5.2}, "Al": {"Vzz_1e21_V_per_m2": -0.47, "asymmetry": 0.84, "Vzz_axis": "at 73° to its shortest bond (to O)", "isotope": "27Al", "quadrupole_coupling_size_MHz": 1.67, "highest_NQR_line_MHz": 0.455}, "Si1": {"Vzz_1e21_V_per_m2": 1.96, "asymmetry": 0.63}, "Si2": {"Vzz_1e21_V_per_m2": 1.84, "asymmetry": 0.27}, "O1": {"Vzz_1e21_V_per_m2": 6.18, "asymmetry": 0.13, "isotope": "17O", "quadrupole_coupling_size_MHz": 3.82, "highest_NQR_line_MHz": 1.14}, "O2": {"Vzz_1e21_V_per_m2": 5.61, "asymmetry": 0.26, "isotope": "17O", "quadrupole_coupling_size_MHz": 3.47, "highest_NQR_line_MHz": 1.03}, "O3": {"Vzz_1e21_V_per_m2": 4.97, "asymmetry": 0.39, "isotope": "17O", "quadrupole_coupling_size_MHz": 3.08, "highest_NQR_line_MHz": 0.898}, "O4": {"Vzz_1e21_V_per_m2": 8.22, "asymmetry": 0.25, "isotope": "17O", "quadrupole_coupling_size_MHz": 5.09, "highest_NQR_line_MHz": 1.51}, "O5": {"Vzz_1e21_V_per_m2": 5.52, "asymmetry": 0.27, "isotope": "17O", "quadrupole_coupling_size_MHz": 3.42, "highest_NQR_line_MHz": 1.01}}}, "ground_state": {"method": "r²SCAN", "program": "dft", "energy_above_hull_meV_per_atom": 14, "magnetic_order": "none"}, "notes_on_the_results": {"notes": ["By Löwdin's projections, Al's p orbital along the axis of Vzz holds 0.41 electrons, and the two across it 0.39 each on average. These counts move charge from anions to cations, so they compare only between sites with like neighbours, and to about 0.03 electron. In our tests an imbalance of under 0.2 electron followed the gradient poorly.", "Where the asymmetry is near 1, Vzz's sign and axis say little."]}, "run_times": {"this_property": ["r²SCAN single point with electric field gradients (34 atoms, 81 k-points): 18 s on 16 vCPUs (AMD EPYC).", "r²SCAN single point (34 atoms, 81 k-points): 22 s on 16 vCPUs (AMD EPYC).", "Together these used 11 vCPU-minutes."]}}